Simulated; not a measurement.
{"formula": "CaFe3Al9", "space_group": "C2/m", "property": "orbital make-up of the electronic states", "method": {"name": "r²SCAN, with Löwdin's projections of the states", "program": "our DFT code", "known_error": "In our tests on 61 crystals, our DFT code and VASP agreed within 0.05 eV on a centre and 1 point on a share nine times in ten, but another choice of orbitals often changes a share by 10 to 60% of itself, and typically moves a centre by 0.1 eV, or by 0.3 for an early metal's d and 0.7 for a metal's p."}, "notes": ["Our DFT code projects the states on free atoms' orbitals, made orthogonal by Löwdin's method, and our own script averages over energy, so counts and shares are approximate.", "A shell's centre is the mean energy of the middle 80% of its filled states, over all its element's atoms, and its marks are the means around their 10% and 90% points. Its count includes its share of the bonds, so a formally empty shell has one too.", "Energies are from the Fermi level, and states are counted down to −12 eV, or −17 for Al 3p. A shell may have gaps between its marks, so its centre is a mean and needn't be a level. Weight in a distant band can pull a mark far out, and the centre too.", "Densities of states are of both spins, and are converged to about 5%, except beside narrow peaks and in dips. Those at the Fermi level are averaged over about 0.1 eV, so beside a steep edge they take in its tail.", "The rest of the states lies in shells that aren't named, such as most elements' outer s, or in no orbital, as between the atoms. Most metals' empty p shells aren't projected on, so their neighbours' counts and shares take in part of that weight.", "The empty d shell of Ca is projected on for the shares, and not for the counts.", "The d shell of Ca is wide enough to take in part of the neighbours' states, so its weight at the Fermi level can be too high.", "The remaining notes are on the crystal's structure and ground state.", "r²SCAN puts the magnetic metals Cr, Fe and Co too low in energy beside many of their compounds, so one that has been made can seem unstable, most of all where that element is among its competing phases.", "r²SCAN can give a metal moments that are too large, or that the real one lacks, and can choose the wrong order."], "values": {"filled_shells": {"Fe 3d": {"electrons_per_atom": 7.0, "centre_eV": -2.2, "lower_mark_eV": -4.0, "upper_mark_eV": -0.6}, "Al 3p": {"electrons_per_atom": 2.3, "centre_eV": -3.84, "lower_mark_eV": -8.1, "upper_mark_eV": -0.9}}, "states_at_the_fermi_level_per_eV_per_atom": 0.34, "mean_states_per_eV_per_atom_in_ranges_from_the_fermi_level": {"−1.5 to 0 eV": 0.58, "−0.3 to 0 eV": 0.45, "0 to 0.3 eV": 0.32, "0 to 1.5 eV": 0.4}, "shares_at_the_fermi_level_percent": {"Fe 3d": 46, "Al 3p": 36, "Ca 3d": 5, "the rest": 13}, "states_at_the_fermi_level_per_eV_per_atom_of_its_element": {"Ca 3d": 0.23, "Fe 3d": 0.68, "Al 3p": 0.18}}, "structure": {"cell": {"a": 5.023, "b": 12.634, "c": 6.683, "beta": 110.87}, "sites": [["Ca", "2a", 0, 0, 0], ["Fe", "2d", 0, 0.5, 0.5], ["Fe", "4e", 0.25, 0.25, 0], ["Al", "2c", 0, 0, 0.5], ["Al", "8j", 0.0955, 0.3853, 0.2181], ["Al", "8j", 0.1714, 0.177, 0.3384]], "relaxed_in": "r²SCAN", "starting_structure": "a calculated one, made by putting other elements into a structure from the Materials Project or the Crystallography Open Database and relaxing it with the learned potential PET-OMat"}, "ground_state": {"method": "r²SCAN", "program": "our DFT code", "energy_above_hull_meV_per_atom": 1, "magnetic_order": "ferromagnetic"}, "notes_on_the_results": {"notes": ["Within 1.5 eV of the Fermi level the density of states, per eV and atom and averaged over about 0.1 eV, is highest (0.74) at −1.10 eV. Within 1.5 eV of the Fermi level it is lowest (0.30) at +0.15 eV."]}, "run_times": {"this_property": ["Our DFT code, r²SCAN single point with density of states, 2 runs (13 atoms, 384 k-points, 2,475-point k-mesh for the density of states, spin-polarised): 1.7 to 1.9 min each on 16 vCPUs (AMD EPYC).", "Of these, the runs added for the analysis of the shells (methods run: r²SCAN) used 30 vCPU-minutes.", "Of these, the runs added for the analysis of the Fermi level (methods run: r²SCAN) used 27 vCPU-minutes.", "A calculation may also rest on runs that weren't added for it."]}}